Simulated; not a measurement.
{"formula": "NaNbO3", "space_group": "Pna2_1", "property": "band gap under pressure", "method": {"name": "r²SCAN, from cells of slightly less and more volume with the shape and atoms relaxed, at 0 K", "program": "dft", "known_error": "In our tests of r²SCAN on nine mostly stiff crystals without moments, the gap's dE/d ln V was on average 1.0 eV from the measured one and its dE/dP 7 meV per GPa, though a soft crystal's error per GPa can be many times that."}, "notes": ["The remaining notes are on the crystal's structure and ground state.", "The gap in r²SCAN is typically 20 to 30% too narrow, by our tests."], "caution": "Some of these results are doubtful; see the notes after them.", "structure": {"cell": {"a": 5.516, "b": 5.442, "c": 7.889}, "sites": [["Na", "4a", 0.0254, 0.0064, 0], ["Nb", "4a", 0.0085, 0.4973, 0.2492], ["O", "4a", 0.0149, 0.4277, 0.4806], ["O", "4a", 0.2031, 0.7915, 0.2659], ["O", "4a", 0.224, 0.7837, 0.6927]], "relaxed_in": "r²SCAN", "starting_structure": "a calculated one from the Materials Project"}, "values": {"gap_slope_with_pressure_meV_per_GPa": null, "gap_slope_with_log_volume_eV": null, "least_direct_gap_slope_with_log_volume_eV": null, "hydrostatic_bulk_modulus_GPa": 105}, "measured": ["Measured on NaNbO3 (Pbcm): bulk modulus 157.5 GPa (298 K)."], "ground_state": {"method": "r²SCAN", "program": "dft", "energy_above_hull_meV_per_atom": 0, "band_gap_eV": 2.92, "magnetic_order": "none"}, "notes_on_the_results": {"notes": ["With 2% less and more volume (steps of 0.02 in ln V), and the shape and atoms relaxed, the pressure changes by +2.22 and −1.96 GPa, which is a bulk modulus of 105 GPa. Each 1% of volume changes a by 0.23%, b by 0.30% and c by 0.47%.", "The r²SCAN gap changes by +50 meV when squeezed and by −61 meV when stretched. Those make no single slope. The squeezed side alone gives a dE/d ln V of −2.52 eV and the stretched side −3.05, and neither counts as a result.", "The least direct gap changes by +54 meV when squeezed and by −63 meV when stretched. Those make no single slope. The squeezed side alone gives a dE/d ln V of −2.69 eV and the stretched side −3.14, and neither counts as a result.", "Its elastic constants didn't settle whether the structure is mechanically stable, and these results are for it with its symmetry kept."]}, "run_times": {"this_property": ["r²SCAN relaxation in a fixed cell, 4 runs (20 atoms, 150 k-points): from 23 s (1 step) to 3.1 min (6 steps) on 4 vCPUs, summing to 6.0 min.", "r²SCAN relaxation in a fixed cell, 2 runs (20 atoms, 150 k-points, 4 steps): 11 to 19 s each on 16 vCPUs (AMD EPYC).", "r²SCAN single point with band energies (20 atoms, 36 k-points, bands at 55 k-points): 9 s on 16 vCPUs (AMD EPYC).", "r²SCAN single point with band energies, 2 runs (20 atoms, 36 k-points, bands at 41 k-points): 17 s each on 4 vCPUs (AMD EPYC).", "Together these used 37 vCPU-minutes."]}}